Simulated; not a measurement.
{"formula": "CaSn2S3", "space_group": "P-3m1", "property": "phonon spectrum", "method": {"name": "harmonic phonons by finite displacements in r²SCAN", "program": "Our DFT code for the forces and phonopy 4.13 for the interpolation, with our own scripts for the force constants and sums", "known_error": "In our tests of r²SCAN, 11 of 136 crystals with a measured structure had an imaginary mode, and in 7 crystals whose lowest mode was at 20i to 73i cm⁻¹, VASP's lay within 9 cm⁻¹ of it."}, "notes": ["The force constants are from frozen waves at 8 distinct wavevectors, on a superlattice that is at least 14 Å across.", "The LO–TO splitting is from Born charges and ε∞ found by perturbation theory in our DFT code with r²SCAN.", "The optical frequencies at Γ are without the shift of the longitudinal modes.", "The zone's boundary is listed only where a wave doubles the cell.", "The dispersion's lines are in the reciprocal axes of the conventional cell, and run from Γ up to the wave that doubles the primitive cell. A point with * is interpolated, which is least sure for the lowest branches, and can make a real mode imaginary. At ζ = 0 the longitudinal modes have their shift for that direction.", "A negative frequency is an imaginary one.", "The values leave out spin–orbit coupling."], "caution": "Some of these results are doubtful; see the notes after them.", "structure": {"cell": {"a": 4.093, "c": 10.107}, "sites": [["Ca", "1a", 0, 0, 0], ["Sn", "2d", "1/3", "2/3", 0.3322], ["S", "1b", 0, 0, 0.5], ["S", "2d", "1/3", "2/3", 0.8407]], "relaxed_in": "r²SCAN", "starting_structure": "a calculated one from the Open Quantum Materials Database"}, "values": {"has_imaginary_modes": true, "most_imaginary_frequency_cm-1": -51, "most_imaginary_at": "K", "highest_frequency_cm-1": 302, "optical_frequencies_at_gamma_cm-1": [12, 12, 48, 48, 122, 124, 148, 148, 172, 172, 178, 208, 208, 257, 259], "highest_longitudinal_frequency_at_gamma_cm-1": 301, "frequencies_at_zone_boundary_cm-1": {"M": [-51, -13, 52, 54, 75, 82, 103, 118, 129, 151, 158, 161, 167, 194, 208, 220, 223, 234], "L": [-48, 14, 50, 54, 83, 99, 103, 110, 116, 147, 154, 188, 188, 189, 200, 206, 224, 234], "A": [10, 10, 45, 45, 69, 82, 83, 83, 106, 106, 185, 190, 190, 203, 203, 232, 252, 302]}, "dispersion_cm-1": {"(ζ, 0, 0)": {"ζ = 0": [0, 0, 0, 12, 48, 48, 103, 122, 124, 148, 172, 172, 178, 188, 208, 257, 259, 277], "ζ = 1/8*": [20, 27, 36, 46, 56, 57, 96, 123, 129, 141, 148, 173, 177, 196, 204, 245, 251, 275], "ζ = 1/4*": [4, 34, 43, 67, 77, 84, 97, 103, 126, 135, 146, 169, 187, 196, 204, 211, 238, 265], "ζ = 3/8*": [27, 28, 33, 50, 78, 88, 101, 116, 121, 132, 155, 174, 177, 193, 202, 209, 229, 246], "ζ = 1/2": [-51, -13, 52, 54, 75, 82, 103, 118, 129, 151, 158, 161, 167, 194, 208, 220, 223, 234]}, "(ζ, ζ, 0)": {"ζ = 0": [0, 0, 0, 12, 48, 48, 103, 122, 124, 148, 172, 172, 178, 188, 208, 257, 259, 277], "ζ = 1/6": [-35, 38, 40, 60, 80, 83, 104, 108, 112, 153, 159, 164, 181, 185, 208, 218, 226, 260], "ζ = 1/4*": [-22, 21, 27, 79, 80, 96, 111, 114, 117, 133, 166, 166, 189, 191, 198, 208, 221, 236], "ζ = 1/3": [-51, 13, 13, 91, 91, 100, 113, 120, 120, 149, 165, 165, 184, 184, 202, 205, 223, 223], "ζ = 1/2": [-51, -13, 52, 54, 75, 82, 103, 118, 129, 151, 158, 161, 167, 194, 208, 220, 223, 234]}, "(0, 0, ζ)": {"ζ = 0": [0, 0, 0, 12, 12, 48, 48, 124, 148, 148, 165, 172, 172, 208, 208, 234, 257, 301], "ζ = 1/8*": [7, 7, 19, 25, 25, 49, 49, 119, 142, 142, 169, 175, 175, 207, 207, 234, 256, 301], "ζ = 1/4*": [9, 9, 38, 41, 41, 54, 54, 107, 130, 130, 176, 182, 182, 206, 206, 233, 254, 302], "ζ = 3/8*": [10, 10, 44, 44, 56, 72, 72, 93, 116, 116, 182, 187, 187, 204, 204, 232, 253, 302], "ζ = 1/2": [10, 10, 45, 45, 69, 82, 83, 83, 106, 106, 185, 190, 190, 203, 203, 232, 252, 302]}}, "density_of_states": {"bin_width_cm-1": 20, "percent_of_modes": [2, 7, 8, 5, 10, 11, 8, 7, 8, 9, 11, 7, 3, 2, 0, 0], "percent_imaginary": 3.8}, "mean_frequency_cm-1": null, "zero_point_energy_meV_per_atom": null, "vibrational_entropy_J_per_K_mol_atoms": null, "isochoric_heat_capacity_J_per_K_mol_atoms": null}, "ground_state": {"method": "r²SCAN", "program": "our DFT code", "energy_above_hull_meV_per_atom": 101, "magnetic_order": "none"}, "repeats": [{"of": "harmonic phonons", "report": ["Where the record gives no value, any figure that this repeat has for it isn't a value either.", "VASP repeated the harmonic phonons with r²SCAN, on our DFT code's structure, at all its wavevectors. The Born charges and ε∞ are our DFT code's.", "Stability of the harmonic phonons in r²SCAN: there are imaginary modes at 5 of the 8 wavevectors that were calculated. The lowest mode is 47i cm⁻¹ at M. It has 69% of its kinetic energy on Sn and 29% on S. S moves furthest. So the crystal would distort at 0 K, unless zero-point motion prevents it. Heat can make such a structure stable, which harmonic phonons can't show.", "At Γ the optical modes are at 21 (×2), 49 (×2), 123, 124, 148 (×2), 172 (×2), 179, 207 (×2), 257 and 259 cm⁻¹. That is without the field of a longitudinal wave, with which the highest is 301 cm⁻¹. The whole spectrum's top is 302 cm⁻¹.", "On the zone's boundary, where a wave doubles the cell, the lowest mode at each point is 47i cm⁻¹ at M, 44i cm⁻¹ at L and 14 cm⁻¹ at A.", "The following don't count as values, since they need every mode to be real. With every imaginary mode, which is 3.0% of all, taken as a real one of the same size, the sums over the zone give a mean frequency of 134 cm⁻¹, a zero-point energy of 24.9 meV per atom, and at 298 K an entropy of 41.2 and a heat capacity of 23.9 J/(K·mol of atoms).", "For this check both codes moved the atoms by about 0.025 Å, and not the first run's 0.003, so our test by energy that the electrons kept their state is looser. VASP's energy at rest isn't tested, since the codes' energies can't be compared.", "VASP repeated the forces on our DFT code's structure. VASP finds a mode of 47i cm⁻¹ at M, so it gives no value that needs every mode to be real."], "run_times": {"this_calculation": ["Our DFT code, r²SCAN single point, 41 runs: from 7 s (6 atoms, 432 k-points) to 2.1 min (36 atoms, 72 k-points) on 16 vCPUs, summing to 28 min.", "phonopy, phonon spectrum and thermal properties from given force constants (6 atoms): 1 s on 4 vCPUs (AMD EPYC)."]}}], "notes_on_the_results": {"notes": ["There are imaginary modes at 5 of the 8 wavevectors that were calculated. The lowest calculated mode is 51i cm⁻¹ at K. It has 53% of its kinetic energy on Sn and 43% on S. S moves furthest. So the crystal would distort at 0 K, unless zero-point motion prevents it. Heat can make such a structure stable, which harmonic phonons can't show.", "The sums over the modes don't count as values, since they need every mode to be real. With every imaginary mode, which is 3.8% of all, taken as a real one of the same size, the sums over the zone give a mean frequency of 133 cm⁻¹, a zero-point energy of 24.8 meV per atom, and at 298 K an entropy of 41.5 and a heat capacity of 23.9 J/(K·mol of atoms).", "The remaining notes are on the crystal's structure and ground state.", "Another structure of this formula, one from Alexandria in space group I4/mmm, lies 26 meV per atom below the crystal.", "At its size, the gap in r²SCAN is typically 20 to 40% too narrow, by our tests, and can be under half the real one."]}, "run_times": {"this_property": ["Our DFT code, r²SCAN single point (6 atoms, 432 k-points): 13 s on 4 vCPUs (Intel Xeon).", "Our DFT code, r²SCAN single point, 41 runs: from 9 s (6 atoms, 432 k-points) to 2.1 min (36 atoms, 72 k-points) on 16 vCPUs (Intel Xeon), summing to 30 min.", "Our DFT code, r²SCAN DFPT permittivity and Born charges with their ground state (6 atoms, 243 k-points, further k-points of its own for the field's response): 28 s on 16 vCPUs (Intel Xeon).", "phonopy, phonon spectrum and thermal properties from given force constants (6 atoms): 2 s on 4 vCPUs (AMD EPYC).", "phonopy, phonon density of states from given force constants (6 atoms): 2 s on 4 vCPUs (AMD EPYC).", "phonopy, phonon dispersion from given force constants (6 atoms): 2 s on 4 vCPUs (AMD EPYC).", "Together these used 8.0 vCPU-hours."]}}